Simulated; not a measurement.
{"formula": "La3SbN", "space_group": "P6_3/mmc", "property": "magnetic moments under pressure", "method": {"name": "r²SCAN+rVV10, from cells of slightly less and more volume with the shape and atoms relaxed, at 0 K", "program": "dft", "known_error": "In our tests of r²SCAN on three strongly magnetic metals, the net moment's fall with pressure was within 12% of the measured one in two of them, but three times too small in YFe₂, and in 29 crystals whose d ln m/d ln V was 1 or more, another meta-GGA found no magnetic order in half, and typically differed by a factor of two in the rest."}, "notes": ["The values leave out spin–orbit coupling."], "caution": "Some of these results are doubtful; see the notes after them.", "structure": {"cell": {"a": 7.067, "c": 5.951}, "sites": [["La", "6h", 0.8347, 0.6694, 0.25], ["Sb", "2c", "1/3", "2/3", 0.25], ["N", "2a", 0, 0, 0]], "relaxed_in": "r²SCAN+rVV10", "starting_structure": "a calculated one from the Alexandria database"}, "values": {"log_moment_slope_with_log_volume": null, "hydrostatic_bulk_modulus_GPa": 61.3}, "ground_state": {"method": "r²SCAN+rVV10", "program": "dft", "energy_above_hull_meV_per_atom": 20, "magnetic_order": "ferromagnetic", "kind_of_order_is_decided_in_this_method": false}, "notes_on_the_results": {"notes": ["With 2% less and more volume (steps of 0.02 in ln V), and the shape and atoms relaxed, in the same magnetic order, the pressure changes by +1.26 and −1.19 GPa, which is a bulk modulus of 61.3 GPa. Each 1% of volume changes a by 0.31% and c by 0.38%.", "The integral of the spin density's size, which is 0.13 μB per atom, changes by −7.20% when squeezed and by +3.57% when stretched. Those make no single slope, as where the spin state changes. The squeezed side alone gives a d ln m/d ln V of 3.60 and the stretched side 1.79, and neither counts as a result.", "The remaining notes are on the crystal's structure and ground state.", "The magnetic order is undecided, since a rougher run with opposed spins, which are slight within the atomic spheres, ended near or below parallel spins and wasn't followed up. DFT often gives a metal weak moments that the real one lacks, so this one's may not be real."]}, "run_times": {"this_property": ["r²SCAN+rVV10 relaxation in a fixed cell, 7 runs (10 atoms, 441 k-points, spin-polarised): from 20 s (1 step) to 39 s (3 steps) on 16 vCPUs (AMD EPYC), summing to 3.0 min."]}}